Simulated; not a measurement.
{"formula": "Y4Al2O9", "space_group": "P2_1/c", "property": "point defect", "of": {"defect": "Al vacancy", "site": ["Al", "4e", 0.217, 0.1798, 0.6277]}, "method": {"name": "r²SCAN supercell at one k-point, searched from several starting structures in PBEsol, corrected for its size, and set against HSE06's band edges", "program": "VASP 6.6.1, with our DFT code for the band edges and the permittivity, and pydefect 0.10.1 for the correction", "known_error": "This sort of defect wasn't checked systematically, but donors' levels deeper than 0.1 eV were 0.4 eV from measured ones on average, and anion vacancies' 0.6 eV; formation energies were 0.5 eV off for Schottky and Frenkel pairs, nearly all in halides, and a like calculation of neutral oxygen vacancies was 0.8 eV off."}, "notes": ["At a charge of −1 or above, the vacancy's holes can bond the anions around it in many ways. So further starting structures brought those anions together, or moved one towards the empty site. The most promising new structures, if any, were also relaxed in r²SCAN, and count where it finds them clearly lower. A still lower one isn't ruled out.", "The remaining notes are on the crystal's structure and ground state.", "The gap in r²SCAN is typically 20 to 30% too narrow, by our tests."], "caution": "Some of these results are doubtful; see the notes after them.", "values": {"host_band_gap_eV": 6.04, "stable_charges": [3, 2, 1, 0, -3], "further_charges_may_be_stable": true, "transition_levels": [{"charges": "+3/+2", "above_valence_band_eV": 1.15, "below_conduction_band_eV": 4.88}, {"charges": "+2/+1", "above_valence_band_eV": 1.36, "below_conduction_band_eV": 4.68}, {"charges": "+1/0", "above_valence_band_eV": 1.97, "below_conduction_band_eV": 4.06}, {"charges": "0/-3", "above_valence_band_eV": 2.46, "below_conduction_band_eV": 3.57}], "formation_energy_with_fermi_level_at_valence_band_top_eV": {"+3": 0.22, "+2": 1.37, "+1": 2.73, "0": 4.7, "-1": 7.19, "-2": 9.66, "-3": 12.1}, "formation_energy_with_fermi_level_in_mid_gap_eV": 3.04, "growth_for_these_energies": {"favours_the_defect": "most", "chemical_potentials_from_elements_at_0_K_eV": {"Al": -6.86}, "in_equilibrium_with": ["the phases into which the crystal would decompose, in its place", "O₂ gas at 1000 K and 1 bar", "solid Y₂O₃ from the Materials Project", "solid YAlO₃ from the Materials Project"]}, "opposite_growth": {"chemical_potentials_from_elements_at_0_K_eV": {"Al": -0.19}, "in_equilibrium_with": ["the phases into which the crystal would decompose, in its place", "solid Y₂O₃ from the Materials Project", "solid YAlO₃ from the Materials Project", "solid YAl₂ from the Materials Project"], "adds_to_formation_energy_eV": 6.67}, "unpaired_electrons": {"+3": 0, "+2": 1, "+1": 0, "0": 1, "-3": 0}, "capture_of_a_carrier": {"charge_before": 0, "captures": "electron", "zero_phonon_line_eV": 3.54, "relaxation_energy_eV": 1.86, "mean_phonon_energy_meV": 75, "huang_rhys_factor": null, "classical_barrier_to_nonradiative_capture_eV": 0.38, "emission_peak_if_radiative_eV": 1.68, "emission_width_at_300_K_eV": 0.93}}, "structure": {"cell": {"a": 7.373, "b": 10.47, "c": 11.136, "beta": 108.53}, "sites": [["Y", "4e", 0.0232, 0.0956, 0.3064], ["Y", "4e", 0.1624, 0.621, 0.5845], ["Y", "4e", 0.3394, 0.1272, 0.9382], ["Y", "4e", 0.476, 0.6098, 0.2146], ["Al", "4e", 0.217, 0.1798, 0.6277], ["Al", "4e", 0.3459, 0.6777, 0.886], ["O", "4e", 0.0738, 0.2349, 0.4807], ["O", "4e", 0.0777, 0.506, 0.3932], ["O", "4e", 0.2115, 0.0171, 0.653], ["O", "4e", 0.2107, 0.7366, 0.2526], ["O", "4e", 0.2309, 0.2387, 0.2687], ["O", "4e", 0.304, 0.5185, 0.8389], ["O", "4e", 0.3628, 0.731, 0.0378], ["O", "4e", 0.4334, 0.2391, 0.6163], ["O", "4e", 0.436, 0.5074, 0.608]], "relaxed_in": "r²SCAN", "starting_structure": "a measured one from the Crystallography Open Database"}, "ground_state": {"method": "r²SCAN", "program": "our DFT code", "energy_above_hull_meV_per_atom": 20, "magnetic_order": "none"}, "notes_on_the_results": {"notes": ["Charges from +3 to −3 were calculated, in a supercell of 120 atoms whose images lie 11.2 Å apart. There, at one mean-value k-point, away from Γ, VASP relaxed 59 defect structures with PBEsol, and then, with r²SCAN, the best at each charge that the defect held. A relaxation stops, often at its first step in the second functional, once it is predicted to gain under 4 meV more in the first or 8 meV in the second, and that gain is counted. One that runs out of steps may have up to 50 meV left. The size correction (after Kumagai and Oba) uses a static permittivity of 11.9 to 15.7 by axis. Of two sites it is on the one that is lowest at a charge of −3, by 0.05 eV in PBEsol. Its other charges were started only there, and on another site its levels may differ.", "Aligned by the mean electrostatic potential, HSE06's valence-band top lies 0.78 eV below r²SCAN's, and its conduction-band bottom 0.23 eV above r²SCAN's, whose gap is 5.03 eV with the supercell's settings. Unless it is said below, a deep level stays put while those edges move, so its depth changes by that edge's shift.", "The level (0/−3) takes more than one electron at once, but there the charge −1 lies 0.03 eV higher and −2 lies 0.03 eV higher, so near that a negative U isn't shown.", "At a charge of −3, its 4 nearest O (at first 1.73 to 1.76 Å away) move by 0.2 to 0.5 Å outwards. At a charge of 0, with one unpaired electron and 86% of the atoms' spin on two O, one O atom nearby moves 1.7 Å, and then has 1 O at 1.34 Å. At a charge of +1, one O atom nearby moves 1.6 Å, and then has 2 O at 1.41 to 1.49 Å. At a charge of +2, with one unpaired electron and 88% of the atoms' spin on four O, one O atom nearby moves 1.5 Å, and then has 2 O at 1.36 to 1.42 Å. At a charge of +3, one O atom nearby moves 1.8 Å, into the empty site, and then has 1 O at 1.38 Å, while one other O atom moves 1.7 Å, and 4 atoms have between them formed 2 O–O bonds of 1.39 Å.", "At a charge of −1 it or the atoms near it can rearrange, but the best such structure that was found misses being stable by 0.03 eV where it comes nearest: its 4 nearest O (at first 1.73 to 1.76 Å away) move by up to 0.4 Å outwards and 0.3 Å inwards, and two O have formed a bond of 1.50 Å.", "These energies put the crystal 20 meV per atom above its competing phases of other formulas, which is within the functional's error, so it is taken as level with them, which narrows the chemical potentials' range or fixes them.", "At a charge of 0 the defect can capture an electron from the conduction-band bottom, which frees 3.54 eV. The atoms then move, by 9.9 amu^½ Å in mass-weighted distance, and give 1.86 eV to phonons, so the emission peaks at 1.68 eV. Of that relaxation, 0.39 eV is the correction for the cell's size, mostly for the ions' polarisation beyond it. The motion and its forces are only those within the cell. By the forces that set off that motion, the phonons' mean energy is 75 meV, and so the Huang–Rhys factor is 25. That makes the band 0.88 eV wide at half its height in the cold, and 0.93 eV at 300 K. The two states' parabolas cross 0.38 eV up, which is the classical barrier to capture without light. Any error in HSE06's gap passes into these energies. This capture is at the level (0/−1), 2.49 eV above the valence-band top and 3.54 eV below the conduction-band bottom. That isn't among the levels above, since the state at a charge of −1 misses being stable by 0.03 eV where it comes nearest. In that state, its 4 nearest O (at first 1.73 to 1.76 Å away) move by up to 0.4 Å outwards and 0.3 Å inwards, and two O have formed a bond of 1.50 Å. Stiff modes rule the phonons' mean energy, and far softer ones the atoms' motion, so that Huang–Rhys factor can't be trusted. The electron is taken from its band's edge, though by this method it first traps itself in this crystal, by perhaps 0.40 eV, which would lower the zero-phonon line by as much. In our tests in GaN, this method's emission peaks were 0.15 to 0.9 eV too low.", "O₂ is taken as no richer than at 1000 K and 1 bar, and all else is at 0 K. With the Fermi level less than 2.00 eV below the conduction-band bottom its energy is below zero, so it would form until it had pushed the Fermi level back.", "The charge +2 is stable by only 0.10 eV, which is within this method's error, so it may not be stable at all. Only the nearest neighbours are listed, so longer bonds may be left out. HSE06 often makes so wide a gap too narrow, by a few tenths of an eV or, in the widest, by over 2 eV, so levels may lie further from one edge or both than is given, and one just inside the true gap may be missed. The edges' error also passes into the formation energies of charged states, and of those with a shallow or localised carrier."]}, "run_times": {"this_property": ["Our DFT code, r²SCAN single point (60 atoms, 12 k-points): 19 s on 4 vCPUs (AMD EPYC 9R45).", "Our DFT code, HSE06 single point with band energies (60 atoms, 6 k-points, bands at 1 k-point): 3.1 min on 32 vCPUs (AMD EPYC).", "Our DFT code, r²SCAN single point with band energies (60 atoms, 24 k-points, bands at 4 k-points): 19 s on 16 vCPUs (AMD EPYC).", "Our DFT code, r²SCAN DFPT Γ-point phonons, permittivity and Born charges with their ground state (60 atoms, 12 k-points, further k-points of its own for the field's response): 4.7 min on 16 vCPUs (AMD EPYC).", "pydefect, finite-size charge corrections, 68 runs: 2 to 4 s each on 4 vCPUs, summing to 3.0 min.", "Its runs, timed or not, include those on the perfect crystal, and any on an element, but not those behind its hull of competing phases."]}}